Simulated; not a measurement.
{"formula": "Cs3As", "space_group": "P6_3cm", "property": "relaxed structure and ground state", "method": {"name": "HSEsol", "program": "dft", "in_general": "The crystal is relaxed with density functional theory in a plane-wave PAW code, using HSEsol, a hybrid of PBEsol with a quarter of exact exchange at short range, with spin. DFT starts from a learned potential's guess (PET-MAD or PET-OMat) where that lies near the starting structure, and from the starting structure too where the guess goes far. A few collinear magnetic orders are tried wherever a moment survives, and the relaxation keeps the starting symmetry unless such an order lowers it. All this is at 0 K, for perfectly ordered crystals, without zero-point energy, spin–orbit coupling, a Hubbard U or long-range dispersion forces. Here r²SCAN relaxes each crystal first and searches its magnetic orders. HSEsol then relaxes it again on a coarser k-mesh, and its energy is corrected to the usual mesh by the change that r²SCAN shows between the two. In HSE06, where we tested it, that leaves an error of about 2 meV per atom in an insulator, and up to 20 in a metal. Where both functionals give a crystal no moments and a gap of over 0.15 eV, and r²SCAN shows that the coarser mesh displaces its structure, that is corrected in the same way.", "caveats": ["HSEsol keeps HSE06's screening length, which HSE06's authors chose partly by its agreement with 13 solids' measured band gaps, and this crystal may have been among them."]}, "values": {"volume_Å3_per_atom": 45.47, "density_g_per_cm3": 4.32, "formation_energy_eV_per_atom": -0.336, "band_gap_eV": 0.53, "least_direct_gap_eV": 0.56, "magnetic_order": "none"}, "structure": {"cell": {"a": 10.671, "c": 11.066}, "sites": [["Cs", "2a", 0, 0, 0], ["Cs", "4b", "1/3", "2/3", 0.1294], ["Cs", "6c", 0.2905, 0, 0.2443], ["Cs", "6c", 0.3701, 0, 0.9135], ["As", "6c", 0.3272, 0, 0.5783]], "relaxed_in": "HSEsol", "starting_structure": "a measured one from the Crystallography Open Database", "before_relaxation": {"space_group": "P6_3cm", "cell": {"a": 10.783, "c": 11.147}, "sites": [["Cs", "2a", 0, 0, 0], ["Cs", "4b", "1/3", "2/3", 0.1258], ["Cs", "6c", 0.2957, 0, 0.2427], ["Cs", "6c", 0.3669, 0, 0.9112], ["As", "6c", 0.3284, 0, 0.5773]]}}, "measured": ["Measured at an unlisted temperature: a = 10.783 Å and c = 11.147 Å (Hirt and Deiseroth, Zeitschrift für Kristallographie - New Crystal Structures 218, 6, 2003; COD 8100296). The relaxed volume is 2.8% smaller. In the measured cell, the relaxed fractional coordinates put every atom within 0.06 Å of its measured place."], "notes_on_the_results": {"notes": ["Relaxed Cs₃As: space group P6_3cm, 24 atoms in the primitive cell, 45.47 Å³ per atom, 4.32 g/cm³", "Neighbours: Cs1 has 3 As at 3.60 Å [CsAs₃, with angles of 114°]. Cs2 has 3 As at 3.63 Å [CsAs₃, with angles of 118°]. Cs3 has 4 As (1 at 3.72, 2 at 3.79 and 1 at 4.47 Å) and 8 Cs at 3.76 to 4.20 Å [CsAs₄ tetrahedron, uneven bonds, angles 97 to 121°]. Cs4 has 4 As (1 at 3.71, 1 at 3.74 and 2 at 4.16 Å) and 7 Cs at 3.76 to 4.14 Å [CsAs₄ tetrahedron, uneven bonds, angles 93 to 126°]. As has 11 Cs at 3.60 to 4.47 Å.", "Formation energy: −0.336 eV per atom, from bcc Cs (space group Im-3m) and black As (space group Cmce; HSEsol puts this form 19 meV per atom lower than grey As).", "Magnetism: no moments.", "r²SCAN had relaxed the crystal to 47.81 Å³ per atom.", "Band gap (HSEsol): 0.53 eV, indirect, from M to Γ. The least direct gap is 0.56 eV, at Γ. On this structure r²SCAN's gap is 0.35 eV, from a point near k = (0.2, 0, 0) to Γ, and its least direct gap is 0.37 eV. Here k is in the reciprocal axes of the conventional cell."]}, "run_times": {"this_calculation": ["r²SCAN single point, 3 runs (24 atoms): from 23 s (2×2×2 k-mesh) to 3.7 min (18 k-points, spin-polarised) on 4 vCPUs, summing to 4.5 min.", "r²SCAN single point, 2 runs (24 atoms): 23 s (4×4×4 k-mesh) and 36 s (3×3×3 k-mesh, spin-polarised, light settings) on 16 vCPUs (Intel Xeon).", "r²SCAN relaxation, 2 runs (24 atoms): 53 s (3×3×3 k-mesh, 6 steps) and 58 s (4×4×4 k-mesh, 2 steps) on 16 vCPUs (Intel Xeon).", "HSEsol relaxation (24 atoms, 2×2×2 k-mesh, 5 steps): 5.5 min on 32 vCPUs (AMD EPYC).", "r²SCAN single point with band energies, 2 runs (24 atoms, 3×3×3 k-mesh): 37 s (bands at 19 k-points) and 79 s (bands at 40 k-points) on 16 vCPUs (Intel Xeon).", "HSEsol single point with band energies (24 atoms, 2×2×2 k-mesh, bands at 2 k-points): 97 s on 32 vCPUs (AMD EPYC).", "Together these used 5.4 vCPU-hours."]}}